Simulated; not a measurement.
{"formula": "NbAl3", "space_group": "I4/mmm", "property": "lattice thermal conductivity", "of": {"temperature_K": 600}, "method": {"name": "the phonons' Boltzmann equation with three-phonon, four-phonon and isotope scattering but none by electrons, and wave-like tunnelling between branches, on forces from r²SCAN", "program": "The DFT code, phono3py 4.13 and FourPhonon 1.3, with our own scripts for the force constants", "known_error": "In our test on six metals, against the lattice's part in published calculations that have the electrons' scattering, three came within 15% and three were about 2 to 4 times too high, and four carbides and nitrides that we checked for their high values were 4 to 9 times too high."}, "notes": ["The conductivity is a mean over directions, for the perfect lattice as it is at 0 K, whether or not that survives to this temperature.", "The force constants were fitted to the forces in 96 randomly displaced supercells, without the long-range forces of Born charges, which need a gap.", "In r²SCAN the crystal has no gap, or one of under 0.1 eV. Heat that electrons carry, which is most of a good metal's, is left out, and so is their scattering of phonons. In our test, InAs, InSb and black phosphorus, whose calculated gaps are under 0.1 eV, came within 13% of their measured conductivities. Cu, TiC and θ-TaN came within 15% of the lattice's part in published calculations that have that scattering, but W was 4 times as high. Al was about 2 to 3.5 times as high as published even without it.", "The strongest bonds set the cubic forces' share, which says little of a loosely held atom.", "The carriers' medians are weighted by the heat that each mode carries, and that of the free path needn't be the product of the other two. These medians follow whichever modes still carry the heat, so more scattering can raise them.", "The carriers' speed along a direction is only its part that way, and the figures that name no direction are of the mean.", "Branches are counted from the lowest at each wavevector.", "The phonons' mesh has 4,046 wavevectors, and a listed mode's share of the heat is that of all its equivalent wavevectors together. The modes nearest Γ also stand for the longer waves that the mesh misses, so their shares, and those of the lowest frequencies, depend on the mesh. The four-phonon rates are sampled at random, so the lifetime and share of a mode that is scattered mostly that way can be far off.", "Tunnelling between branches is in the conductivity, and is left out of the shares of the heat and of the medians. Tunnelling isn't calculated again for any figure in grains, with one isotope or without four-phonon scattering.", "The grains' walls are taken to scatter every phonon.", "The heat capacity and the diffusivity too are the vibrations' alone.", "The supercells' electrons are smeared by 0.2 eV, which weakens any anomaly that comes from the Fermi surface.", "Wavevectors q are in the reciprocal axes of the conventional cell."], "structure": {"cell": {"a": 3.834, "c": 8.577}, "sites": [["Nb", "2a", 0, 0, 0], ["Al", "2b", 0, 0, 0.5], ["Al", "4d", 0, 0.5, 0.25]], "relaxed_in": "r²SCAN", "starting_structure": "a calculated one from the Materials Project"}, "values": {"conductivity_W_per_m_K": 15, "conductivity_by_axis_W_per_m_K": {"a": 18, "b": 18, "c": 9.0}, "isotopically_pure_conductivity_W_per_m_K": 15, "conductivity_in_100_nm_grains_W_per_m_K": 12, "lattice_thermal_diffusivity_mm2_per_s": 6.0, "isochoric_heat_capacity_MJ_per_m3_K": 2.53, "heat_carriers": {"median_free_path_nm": 17, "median_speed_km_per_s": 3.9, "median_lifetime_ps": 4.6, "percent_of_heat_capacity_that_carries_half_the_heat": 5.6}, "heat_carriers_along_the_best_direction": {"median_speed_km_per_s": 2.8, "median_lifetime_ps": 4.5, "percent_of_heat_capacity_that_carries_half_the_heat": 4.5}, "heat_carriers_along_the_worst_direction": {"median_speed_km_per_s": 3.3, "median_lifetime_ps": 5.5, "percent_of_heat_capacity_that_carries_half_the_heat": 1.1}, "frequency_below_which_heat_is_carried_cm-1": {"50%": 171, "90%": 286}, "percent_of_heat_by_frequency_cm-1": {"0 to 50": 9, "50 to 100": 13, "100 to 150": 22, "150 to 200": 15, "200 to 250": 20, "250 to 300": 15, "300 to 350": 6, "over 350": 1}, "percent_of_heat_by_branch": {"1": 15, "2": 19, "3": 23, "4": 7, "5": 10, "6": 14, "7 to 12": 12}, "modes_that_carry_the_most_heat": [{"branch": 3, "at": "q = (1/17, 0, 0)", "equivalent_wavevectors": 4, "frequency_cm-1": 38, "speed_km_per_s": 7.4, "lifetime_ps": 53, "percent_of_heat": 2.3}, {"branch": 3, "at": "q = (1/17, 0, 1/7)", "equivalent_wavevectors": 8, "frequency_cm-1": 58, "speed_km_per_s": 7.6, "lifetime_ps": 16, "percent_of_heat": 1.3}, {"branch": 1, "at": "q = (1/17, 0, 1/7)", "equivalent_wavevectors": 8, "frequency_cm-1": 38, "speed_km_per_s": 4.9, "lifetime_ps": 33, "percent_of_heat": 1.1}, {"branch": 3, "at": "q = (0, 0, 1/7)", "equivalent_wavevectors": 2, "frequency_cm-1": 45, "speed_km_per_s": 7.9, "lifetime_ps": 37, "percent_of_heat": 1.0}, {"branch": 3, "at": "q = (3/17, 1/17, 1/7)", "equivalent_wavevectors": 16, "frequency_cm-1": 129, "speed_km_per_s": 7.0, "lifetime_ps": 9.2, "percent_of_heat": 0.9}, {"branch": 3, "at": "q = (2/17, 1/17, 1/7)", "equivalent_wavevectors": 16, "frequency_cm-1": 99, "speed_km_per_s": 7.5, "lifetime_ps": 7.3, "percent_of_heat": 0.9}, {"branch": 1, "at": "q = (1/17, 0, 0)", "equivalent_wavevectors": 4, "frequency_cm-1": 25, "speed_km_per_s": 4.8, "lifetime_ps": 43, "percent_of_heat": 0.8}, {"branch": 3, "at": "q = (1/17, 1/17, 1/7)", "equivalent_wavevectors": 8, "frequency_cm-1": 72, "speed_km_per_s": 7.7, "lifetime_ps": 8.4, "percent_of_heat": 0.6}], "heat_capacity_weighted_anharmonic_linewidth_percent_of_frequency": 1.1, "cubic_forces_at_classical_thermal_displacements_percent_of_harmonic": 16, "four_phonon_percent_of_heat_carrying_phonons_scattering": 19, "tunnelling_percent_of_conductivity": 2}, "ground_state": {"method": "r²SCAN", "program": "dft", "energy_above_hull_meV_per_atom": 0, "magnetic_order": "none"}, "notes_on_the_results": {"notes": ["The conductivity would be 31% higher without four-phonon scattering, and 1% lower in the relaxation-time approximation.", "Our own correction for the longest sound waves, which phono3py's mesh samples poorly, gives 4% of the conductivity.", "A separate calculation of its harmonic spectrum, by frozen waves, found no imaginary mode at its own wavevectors."]}, "run_times": {"this_property": ["Drawing of randomly displaced supercells: 1 s on 4 vCPUs (AMD EPYC).", "r²SCAN single point, 98 runs: from 3 s (16 atoms, 80 k-points) to 30 s (32 atoms, 84 k-points) on 16 vCPUs, summing to 16 min.", "r²SCAN single point, 2 runs (16 atoms, 75 k-points): 19 to 21 s each on 4 vCPUs (AMD EPYC).", "phono3py and FourPhonon, phonon Boltzmann transport with three-phonon scattering and randomly sampled four-phonon processes, after a fit of force constants to given forces (4 atoms, 4,046 three-phonon q-points): 3.8 min on 16 vCPUs (AMD EPYC).", "Together these used 5.2 vCPU-hours."]}}